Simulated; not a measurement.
{"formula": "BaS", "space_group": "Pm-3m", "property": "lattice thermal conductivity", "of": {"temperature_K": 300}, "method": {"name": "harmonic phonons by finite displacements in r²SCAN+rVV10", "program": "Our DFT code for the forces and phonopy 4.13 for the interpolation, with our own scripts for the force constants and sums", "known_error": "In our tests of r²SCAN, 11 of 136 crystals with a measured structure had an imaginary mode, and in 7 crystals whose lowest mode was at 20i to 73i cm⁻¹, VASP's lay within 9 cm⁻¹ of it."}, "notes": ["The remaining notes are on the crystal's structure and ground state.", "The gap in r²SCAN+rVV10 is typically 20 to 30% too narrow, by our tests."], "caution": "Some of these results are doubtful; see the notes after them.", "values": {"conductivity_W_per_m_K": null}, "structure": {"cell": {"a": 3.811}, "sites": [["Ba", "1a", 0, 0, 0], ["S", "1b", 0.5, 0.5, 0.5]], "relaxed_in": "r²SCAN+rVV10", "starting_structure": "a calculated one from the Materials Cloud three-dimensional crystals database, as copied in the data set Massive Atomic Diversity"}, "ground_state": {"method": "r²SCAN+rVV10", "program": "our DFT code", "energy_above_hull_meV_per_atom": 158, "magnetic_order": "none"}, "notes_on_the_results": {"notes": ["No conductivity was calculated, since the Boltzmann equation needs every phonon to be real.", "There are imaginary modes at 1 of the 14 wavevectors that were calculated. The lowest calculated mode is 15i cm⁻¹ at M. It has 100% of its kinetic energy on Ba. Ba moves furthest. So the crystal would probably distort at 0 K, unless zero-point motion prevents it. Heat can make such a structure stable, which harmonic phonons can't show.", "The remaining notes are on the crystal's structure and ground state.", "The crystal lies 158 meV per atom above another structure of this formula, a measured one (COD 9008600) in space group Fm-3m."]}, "run_times": {"this_property": ["Our DFT code, r²SCAN+rVV10 single point, 6 runs: from 5 s (2 atoms, 8×8×8 k-mesh) to 11 s (4 atoms, 256 k-points) on 4 vCPUs (AMD EPYC), summing to 56 s.", "Our DFT code, r²SCAN+rVV10 single point, 13 runs: from 7 s (8 atoms, 128 k-points) to 14 s (16 atoms, 64 k-points) on 16 vCPUs (AMD EPYC), summing to 2.3 min.", "Our DFT code, r²SCAN DFPT permittivity and Born charges with their ground state (2 atoms, 256 k-points, further k-points of its own for the field's response): 10 s on 4 vCPUs (AMD EPYC).", "phonopy, phonon spectrum and thermal properties from given force constants (2 atoms): 2 s on 4 vCPUs (Intel Xeon).", "phonopy, phonon density of states from given force constants (2 atoms): 3 s on 4 vCPUs (Intel Xeon).", "Together these used 41 vCPU-minutes."]}}